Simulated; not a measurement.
{"material": "amorphous SiO₂/largely crystalline HfO₂ with an oxide layer of 50% Ca and 50% La", "family": "dipole layers between amorphous silica and largely crystalline hafnia", "design": {"dopant": "Ca", "codopant": "La", "share": 50}, "added_cations_1e14_per_cm2": {"Ca": 3.63, "La": 3.63}, "method": "Learned potentials made this structure. NEP89 quenched the two films, and PET-MAD relaxed them, and then, with every mass set to 25 u, melted the middle of the stack at 5000 K, held it at 3200 K for 4.5 ps, cooled it to 1400 K in 9 ps and then to 100 K, and relaxed it. r²SCAN at 500 eV (PAW, Γ point, dipole correction) then relaxed it for up to 12 steps, towards 0.12 eV/Å. Atoms tagged 0 stayed where the potentials put them, and those tagged 2 moved as one body. The undoped stacks' and crystalline oxides' values were calculated beforehand in the DFT code, with the same PAW files. A threshold shift is the vacuum step of a blank, which is the same stack with a layer of HfO₂, less this stack's.", "check_against_measurements": "This method missed its check: for six elements, differences between mean shifts were 0.32 V off, where 0.25 was allowed and predicting no change gives 0.44. That supports a large change's direction, and not its size. The other quantities are unchecked. No measured shift was compared for Ca.", "limits": "There is no silicon channel, gate metal or fixed charge, and the layer was put at the interface by hand. The potentials have no explicit long-range electrostatics. PET-MAD's energies favour large dipoles more than r²SCAN's do, so it probably exaggerates differences between layers. The slab's free faces can set its gap. The melt's height is fixed by an assumed volume for each oxide, which the added thickness mostly repeats.", "note": "This is one small glass. Its step scatters from glass to glass by 0.6 to 1.2 V, depending on the layer, so only the mean of many is a prediction. A state's shares are as the DFT code divides it among the atoms, and another division would give other shares.", "zero_of_the_shifts": "The blank only adds HfO₂ to HfO₂, which should shift nothing, yet its vacuum step lies 0.26 ± 0.05 V from that of the stack with no layer, for an unknown cause. So the zero of these shifts is unsure by about that much, and those from the blank were mostly more negative than the measured ones.", "threshold_shift_of_all_cells_V": {"mean": -0.722, "standard_error": 0.076, "cells": 127, "mean_from_the_stack_with_no_layer": -0.454}, "r2SCAN": {"vacuum_step_hafnia_less_silica_eV": -0.025, "slab_gap_eV": 3.949, "highest_filled_state_shares": {"O": 0.88, "Si": 0.0, "Hf": 0.01, "La": 0.1, "Ca": 0.01}, "lowest_empty_state_shares": {"O": 0.7, "Si": 0.23, "Hf": 0.01, "La": 0.01, "Ca": 0.04}, "threshold_shift_V": -1.371, "largest_force_left_eV_per_angstrom": 0.085, "dopants": {"Ca": {"effective_coordination_number": 4.51, "oxygen_bond_angstrom": 2.311, "share_of_its_oxygens_on_Si": 0.32, "share_of_its_oxygens_on_Hf": 0.63}, "La": {"effective_coordination_number": 4.89, "oxygen_bond_angstrom": 2.388, "share_of_its_oxygens_on_Si": 0.26, "share_of_its_oxygens_on_Hf": 0.68}}, "Si_O_Si_bridges": 45, "oxygens_on_one_Si": 6, "O_O_bonds": 0}, "structure_from_the_learned_potentials": {"cell_angstrom": [10.5, 10.5, 29.0], "elements": "O O Si O Si O O O O O Si Si O O O O O O O Si O O Si O O O O O Si O O O O Si O Si O Si O O Si O O O Si O O O Si O Si Si Si Si Si O O O O O O O O O Si Si Si Si O Si O Si O O O Hf O O O O O O O Hf Hf O O O O O Hf Hf O O O O O O Hf Hf O O Hf O Hf O O Hf Hf O Hf Hf O O Hf O Hf O O Hf O O O O O O Hf O Hf O O Hf O O O Hf O Hf Hf O O Hf Hf O O La O La Ca O O O O La Ca O O O O La Ca Ca", "tags": "111011001000011111000100110010101011101010011011010000000011000001111111212212121112222111212211112111111221122112221222212122221122111211222112111111111111111111", "positions_angstrom": [[1.775, 3.648, 12.05], [10.171, 4.7, 9.429], [2.317, 0.449, 9.445], [2.556, 7.418, 8.676], [0.238, 1.473, 14.181], [7.306, 0.819, 16.304], [2.048, 0.667, 7.849], [3.734, 3.728, 5.915], [1.619, 9.512, 9.885], [0.396, 8.59, 7.631], [4.088, 7.032, 8.325], [5.14, 9.681, 6.796], [4.251, 5.845, 7.238], [0.591, 2.43, 15.444], [5.153, 0.05, 12.32], [3.81, 2.113, 11.759], [0.19, 7.417, 9.9], [9.522, 2.294, 13.42], [7.866, 5.01, 7.526], [4.957, 4.532, 6.6], [5.914, 10.472, 7.998], [8.12, 0.052, 9.389], [1.022, 4.642, 8.489], [4.654, 8.32, 7.536], [6.115, 1.563, 10.292], [6.438, 8.69, 10.109], [7.579, 8.41, 7.827], [7.849, 2.363, 8.266], [8.219, 2.625, 12.491], [9.134, 9.117, 5.754], [0.015, 10.476, 14.717], [1.551, 3.405, 7.577], [7.022, 4.327, 9.898], [1.189, 8.236, 8.979], [5.642, 8.682, 14.214], [10.081, 6.003, 10.416], [4.516, 8.183, 11.777], [7.139, 3.821, 8.346], [3.089, 6.006, 11.957], [9.204, 5.132, 5.383], [2.019, 5.062, 11.333], [6.347, 9.361, 5.721], [3.873, 10.435, 6.123], [2.137, 4.899, 9.667], [4.65, 9.2, 13.093], [7.524, 7.031, 5.64], [6.321, 6.298, 11.696], [1.633, 1.563, 10.399], [2.306, 0.413, 6.265], [3.865, 0.312, 9.906], [7.704, 5.474, 5.978], [7.001, 9.549, 8.821], [0.225, 5.644, 5.771], [2.143, 3.384, 6.035], [7.676, 8.526, 6.201], [5.615, 3.677, 7.816], [6.231, 4.824, 5.571], [2.024, 1.841, 5.532], [4.89, 6.652, 9.634], [8.58, 2.108, 10.961], [0.423, 7.21, 5.315], [0.58, 5.734, 7.365], [1.295, 9.807, 5.6], [1.266, 4.502, 5.206], [0.193, 8.676, 6.04], [5.602, 7.479, 10.82], [7.441, 5.224, 11.179], [7.669, 1.569, 9.75], [8.569, 6.302, 10.743], [4.811, 1.015, 11.078], [1.518, 1.356, 13.102], [2.179, 2.122, 11.848], [9.166, 6.914, 21.959], [3.091, 9.247, 13.568], [7.416, 9.667, 23.733], [5.669, 8.378, 23.353], [7.479, 0.33, 20.05], [2.171, 4.394, 21.769], [3.776, 7.757, 16.52], [3.92, 1.984, 23.792], [9.027, 5.44, 17.965], [5.682, 8.028, 18.262], [3.898, 5.549, 20.098], [9.173, 3.136, 23.357], [0.418, 0.55, 22.259], [5.674, 4.386, 21.772], [0.422, 1.984, 23.786], [9.281, 0.182, 18.087], [0.421, 0.072, 20.099], [9.263, 2.719, 17.954], [9.167, 8.379, 23.351], [9.066, 9.478, 19.701], [3.914, 9.668, 23.727], [7.418, 7.227, 23.78], [2.084, 2.746, 17.98], [0.482, 5.374, 16.093], [3.858, 0.34, 20.073], [2.376, 5.434, 17.959], [7.418, 5.795, 22.253], [7.405, 1.487, 18.204], [7.406, 3.054, 19.669], [4.361, 4.336, 15.119], [5.673, 9.376, 19.746], [5.646, 5.571, 17.995], [2.275, 9.486, 19.706], [3.915, 7.229, 23.779], [3.918, 4.424, 23.725], [2.188, 4.21, 19.612], [0.417, 1.562, 18.475], [0.414, 9.67, 23.724], [3.917, 5.798, 22.253], [7.492, 6.908, 18.382], [7.438, 5.545, 20.08], [7.422, 1.982, 23.794], [3.919, 0.55, 22.265], [0.42, 4.425, 23.72], [3.872, 6.935, 18.391], [5.672, 9.637, 21.774], [2.169, 6.917, 21.955], [5.673, 3.133, 23.36], [2.171, 1.665, 21.971], [0.417, 2.908, 19.923], [5.668, 6.911, 21.963], [9.434, 7.91, 18.526], [2.166, 9.64, 21.769], [9.17, 4.39, 21.77], [2.171, 3.136, 23.355], [5.671, 1.661, 21.978], [3.964, 1.502, 18.208], [2.073, 0.186, 18.072], [9.169, 1.665, 21.973], [7.42, 0.548, 22.266], [0.43, 5.478, 19.972], [5.642, 0.205, 18.269], [1.854, 7.862, 18.65], [2.167, 8.381, 23.348], [3.947, 3.055, 19.668], [5.677, 4.172, 19.491], [0.417, 5.8, 22.247], [7.423, 4.423, 23.728], [9.162, 9.64, 21.773], [9.16, 4.196, 19.584], [0.424, 6.642, 17.653], [0.419, 7.229, 23.775], [0.552, 5.797, 11.691], [2.219, 9.472, 15.825], [0.476, 8.114, 16.291], [2.281, 4.033, 15.9], [2.141, 7.941, 12.038], [8.038, 4.278, 12.334], [5.68, 2.713, 17.827], [6.9, 2.047, 13.12], [7.422, 8.294, 19.954], [5.84, 6.066, 15.286], [9.076, 9.359, 16.113], [3.961, 0.997, 16.24], [7.469, 7.619, 16.46], [7.149, 4.297, 15.386], [3.931, 8.306, 19.956], [5.812, 2.412, 15.105], [5.734, 9.377, 16.36], [9.25, 3.974, 15.983]]}, "structure_after_r2SCAN": {"cell_angstrom": [10.5, 10.5, 29.0], "elements": "O O Si O Si O O O O O Si Si O O O O O O O Si O O Si O O O O O Si O O O O Si O Si O Si O O Si O O O Si O O O Si O Si Si Si Si Si O O O O O O O O O Si Si Si Si O Si O Si O O O Hf O O O O O O O Hf Hf O O O O O Hf Hf O O O O O O Hf Hf O O Hf O Hf O O Hf Hf O Hf Hf O O Hf O Hf O O Hf O O O O O O Hf O Hf O O Hf O O O Hf O Hf Hf O O Hf Hf O O La O La Ca O O O O La Ca O O O O La Ca Ca", "tags": "111011001000011111000100110010101011101010011011010000000011000001111111212212121112222111212211112111111221122112221222212122221122111211222112111111111111111111", "positions_angstrom": [[1.974, 3.743, 12.07], [10.134, 4.678, 9.363], [2.327, 0.475, 9.449], [2.556, 7.418, 8.676], [0.266, 1.437, 14.072], [7.316, 0.982, 15.874], [2.048, 0.667, 7.849], [3.734, 3.728, 5.915], [1.607, 9.54, 9.867], [0.396, 8.59, 7.631], [4.088, 7.032, 8.325], [5.14, 9.681, 6.796], [4.251, 5.845, 7.238], [0.529, 2.11, 15.542], [5.274, 0.05, 12.152], [3.929, 2.155, 11.71], [0.248, 7.388, 9.94], [9.677, 2.452, 13.337], [7.866, 5.01, 7.526], [4.957, 4.532, 6.6], [5.914, 10.472, 7.998], [8.152, 0.032, 9.366], [1.022, 4.642, 8.489], [4.654, 8.32, 7.536], [6.184, 1.599, 10.201], [6.47, 8.672, 10.093], [7.579, 8.41, 7.827], [7.849, 2.363, 8.266], [8.374, 2.692, 12.357], [9.134, 9.117, 5.754], [-0.015, 10.384, 14.2], [1.551, 3.405, 7.577], [6.984, 4.335, 9.882], [1.189, 8.236, 8.979], [5.67, 8.621, 13.887], [10.024, 5.976, 10.357], [4.422, 8.221, 11.561], [7.139, 3.821, 8.346], [2.865, 6.249, 11.949], [9.204, 5.132, 5.383], [1.942, 5.161, 11.336], [6.347, 9.361, 5.721], [3.873, 10.435, 6.123], [2.1, 4.932, 9.679], [4.648, 9.226, 12.852], [7.524, 7.031, 5.64], [6.312, 6.309, 11.687], [1.694, 1.595, 10.442], [2.306, 0.413, 6.265], [3.892, 0.364, 9.838], [7.704, 5.474, 5.978], [7.001, 9.549, 8.821], [0.225, 5.644, 5.771], [2.143, 3.384, 6.035], [7.676, 8.526, 6.201], [5.615, 3.677, 7.816], [6.231, 4.824, 5.571], [2.024, 1.841, 5.532], [4.944, 6.602, 9.582], [8.741, 2.133, 10.844], [0.423, 7.21, 5.315], [0.58, 5.734, 7.365], [1.295, 9.807, 5.6], [1.266, 4.502, 5.206], [0.193, 8.676, 6.04], [5.594, 7.474, 10.767], [7.444, 5.267, 11.116], [7.747, 1.56, 9.72], [8.507, 6.367, 10.564], [4.885, 1.056, 10.976], [1.682, 1.546, 13.18], [2.308, 2.202, 11.85], [9.211, 7.06, 21.474], [3.12, 9.422, 13.339], [7.462, 9.812, 23.248], [5.714, 8.524, 22.868], [7.556, 0.476, 19.577], [2.216, 4.54, 21.284], [3.839, 7.791, 16.034], [3.966, 2.13, 23.306], [9.049, 5.576, 17.507], [5.707, 8.181, 17.785], [3.939, 5.7, 19.615], [9.218, 3.281, 22.872], [0.463, 0.696, 21.773], [5.72, 4.532, 21.287], [0.467, 2.13, 23.301], [9.335, 0.314, 17.571], [0.465, 0.214, 19.601], [9.206, 2.88, 17.496], [9.212, 8.524, 22.866], [9.139, 9.642, 19.212], [3.959, 9.814, 23.242], [7.463, 7.372, 23.294], [2.222, 2.9, 17.501], [0.471, 5.366, 15.673], [3.881, 0.48, 19.599], [2.401, 5.571, 17.476], [7.463, 5.941, 21.768], [7.446, 1.639, 17.77], [7.432, 3.198, 19.254], [4.298, 4.465, 14.697], [5.716, 9.505, 19.278], [5.689, 5.728, 17.544], [2.3, 9.647, 19.235], [3.961, 7.374, 23.294], [3.963, 4.569, 23.24], [2.232, 4.33, 19.123], [0.445, 1.737, 17.791], [0.459, 9.815, 23.238], [3.962, 5.943, 21.768], [7.531, 7.059, 17.936], [7.47, 5.697, 19.61], [7.468, 2.128, 23.309], [3.964, 0.696, 21.78], [0.465, 4.571, 23.235], [3.913, 7.065, 17.955], [5.717, 9.782, 21.289], [2.214, 7.062, 21.47], [5.718, 3.278, 22.874], [2.216, 1.81, 21.486], [0.462, 3.073, 19.307], [5.713, 7.056, 21.478], [9.507, 8.054, 18.046], [2.211, 9.786, 21.284], [9.216, 4.535, 21.284], [2.216, 3.282, 22.87], [5.717, 1.807, 21.492], [4.013, 1.656, 17.784], [2.129, 0.348, 17.603], [9.214, 1.811, 21.488], [7.465, 0.693, 21.781], [0.478, 5.65, 19.472], [5.696, 0.363, 17.848], [1.915, 8.067, 18.066], [2.212, 8.526, 22.863], [4.0, 3.2, 19.25], [5.721, 4.322, 19.04], [0.463, 5.945, 21.762], [7.468, 4.568, 23.242], [9.208, 9.786, 21.287], [9.19, 4.319, 19.118], [0.46, 6.691, 17.223], [0.464, 7.375, 23.29], [0.381, 5.642, 11.672], [2.257, 9.461, 15.599], [0.495, 8.069, 15.765], [2.259, 4.085, 15.397], [1.88, 8.145, 12.063], [8.201, 4.34, 12.187], [5.721, 2.873, 17.39], [7.046, 2.063, 12.881], [7.479, 8.455, 19.462], [5.769, 6.253, 14.921], [9.128, 9.341, 15.701], [4.074, 1.077, 15.826], [7.516, 7.75, 16.021], [7.098, 4.465, 14.952], [3.953, 8.453, 19.485], [5.786, 2.574, 14.753], [5.818, 9.604, 15.929], [9.141, 4.138, 15.574]]}, "run_times": ["melt and quench of 2 cells with the learned potential PET-MAD, 64 runs (162 atoms): 2,109 to 5,651 s each on 4 vCPUs (AMD EPYC, Intel Xeon).", "r²SCAN relaxation, 128 runs (162 atoms): 99 to 1,797 s each on 16 vCPUs (AMD EPYC, Intel Xeon).", "HSE06 single point, 4 runs (162 atoms): 420 to 709 s each on 16 vCPUs (AMD EPYC)."]}